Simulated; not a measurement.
{"formula": "Nb2PdS6", "space_group": "C2/m", "property": "dilute substitutional solute", "of": {"solute": "Mn"}, "method": {"name": "r²SCAN+rVV10 supercell, relaxed in a fixed cell and corrected for its strain", "program": "dft", "known_error": "In pure non-magnetic metals, plain r²SCAN missed 22 measured heats of solution by 0.13 eV on average and up to 0.5, 32 changes of volume by 0.6 Å³ and up to 3.8, with transition metals' the worst, and 18 bindings with a vacancy by 0.07 eV and up to 0.2, and all three heats at saturation were 0.3 to 0.7 eV too high; no compound was checked."}, "notes": ["One atom of Mn took the place of one of Pd or Nb or S in a supercell of 54 atoms that repeats every 9.8 Å, and the atoms were relaxed in the fixed cell. Each of five unlike sites was calculated.", "An element's sites are numbered in the order in which the structure lists them."], "structure": {"cell": {"a": 11.886, "b": 3.28, "c": 9.978, "beta": 115.8}, "sites": [["Pd", "2a", 0, 0, 0], ["Nb", "4i", 0.3157, 0, 0.7076], ["S", "4i", 0.0114, 0, 0.2402], ["S", "4i", 0.2174, 0, 0.1263], ["S", "4i", 0.34, 0, 0.4596]], "relaxed_in": "r²SCAN+rVV10", "starting_structure": "a calculated one from the Materials Project"}, "values": {"replaces": "Pd", "heat_of_solution_from_its_element_eV": -1.59, "chemical_potential_of_the_replaced_atom_for_that_heat_from_its_element_eV": -0.91, "heat_of_solution_at_saturation_eV": 0.56, "change_of_volume_Å3_per_solute_atom": -0.5, "solute_moment_μB": 3.4}, "ground_state": {"method": "r²SCAN+rVV10", "program": "dft", "energy_above_hull_meV_per_atom": 0, "magnetic_order": "none"}, "notes_on_the_results": {"notes": ["Its heat of solution on Pd is −1.59 eV, counted from antiferromagnetic δ-Mn (space group Im-3m, lower in r²SCAN+rVV10 than its usual form), so dissolving it gives off heat. That is for the growth of the host that favours the solute most, with a chemical potential, counted from the element at 0 K, of −0.91 eV for Pd, in equilibrium with solid NbS₃ from the Materials Project. The heat would be −0.80 eV on Nb, 0.49 eV on S3, 0.53 eV on S1 and 0.78 eV on S2, in the growth that favours each. So those differences needn't be site preferences. The Mn prefers the site of Pd to that of Nb by 0.79 eV where the host is grown poorest in Pd or Nb, and the site of Pd to that of Nb by 1.17 eV where it is poorest in S. At saturation the heat on Pd is 0.56 eV, with chemical potentials, counted from the elements at 0 K, of −2.15 eV for Mn and −0.91 eV for Pd, in equilibrium with solid NbS₃ from the Materials Project, solid MnS₂ (structure by analogy) and solid MnNb₄S₈ from the Materials Project. That heat depends on how stable solid MnS₂ really is, for which only a predicted structure was used. The higher the heat at saturation, the less dissolves.", "With the Mn on Pd, relaxing moves the nearest atoms: 4 S by 0.04 Å inwards. The Mn stays on the site, and as nearest neighbours has 4 S at 2.29 Å. By the cell's stress and the host's bulk modulus, each atom of Mn would shrink the crystal by 0.5 Å³, or 3% of a mean atom's volume. The Mn has a moment of 3.36 μB. A real solute's may fluctuate or be screened, which this calculation can't show, and its size and heat depend on it. The cell has a net moment of 3.34 μB, along the solute's.", "On Nb the Mn would change the volume by −2.9 Å³, has a moment of 2.80 μB, and has 7 S at 2.39 to 2.47 Å. On S3 it would change the volume by −2.9 Å³, ends 1.37 Å off the site, has a moment of 4.18 μB, and has 3 S at 2.38 to 2.48 Å. On S1 it would change the volume by +0.0 Å³, ends 2.90 Å off the site, has a moment of 4.02 μB, and has 4 S at 2.44 Å. On S2 it would change the volume by +2.1 Å³, ends 1.32 Å off the site, has a moment of 3.89 μB, and has 4 S at 2.32 to 2.42 Å and 1 Pd at 2.60 Å.", "No site between the atoms was calculated. Each cell was relaxed again after the Mn had been pushed 0.3 Å off its place, so that no symmetry could hold it. That gained no more than 0.02 eV. A lower form may still have been missed. Zero-point motion and the entropy of vibrations are left out."]}, "run_times": {"this_property": ["Choice of a supercell: 2 s on 16 vCPUs (Intel Xeon).", "r²SCAN+rVV10 single point, 13 runs: from 11 s (9 atoms, 900 k-points) to 5.9 min (54 atoms, 150 k-points, spin-polarised) on 16 vCPUs, summing to 25 min.", "r²SCAN+rVV10 relaxation in a fixed cell, 20 runs (54 atoms, 16 k-points): from 19 s (4 steps) to 3.5 min (spin-polarised, 14 steps) on 16 vCPUs, summing to 27 min.", "Together these used 14 vCPU-hours.", "Its runs, timed or not, include those on the perfect crystal, but not any shared ones behind its elements' energies and its competing phases."]}}